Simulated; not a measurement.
{"material": "AlN with Sr on 4.17% of the cation sites and Sn on 4.17% of the cation sites, stress-free", "series": ["AlN with 2 X on cation sites and 2 Sn on cation sites, in a cell of 48 formula units, stress-free: the element X changes", "AlN with 2 Sr on cation sites and 2 X on cation sites, in a cell of 48 formula units, stress-free: the element X changes", "AlN with n Sr on cation sites and n Sn on cation sites, in a cell of 48 formula units, stress-free: the number n changes"], "method": "Plane-wave PAW DFT in our DFT code, with static nuclei, in a neutral periodic cell of 48 formula units, Al44Sr2Sn2N48. Structures were searched with the learned potential PET-MAD, which also proposed the steps, and relaxed on r²SCAN+rVV10's forces at the k-point (¼, ¼, ¼). Values in r²SCAN, PBEsol and LDA are each relaxed again in that functional, on its own lattice, and HSE06's are single points on the r²SCAN+rVV10 structures. Energies, gaps and charges are taken on four k-points that include Γ, after a search for lower electronic states, which also tries spin in the main method, and in the others if the gap is narrow. A gap is between the last filled and the first empty level there, a defect's included. The smooth cutoff is centred at 570 eV, or 510 eV in HSE06. The cell's size and c/a are free, and it keeps its hexagonal or cubic shape. The cations are in one fixed quasi-random arrangement. Coordinations are Hoppe's effective ones, with their weighted bond lengths. The layered structure is the wurtzite's own cell, relaxed with each column's mean buckling held at zero, so it needn't be a minimum. Rock salt and zinc blende have a quasi-random arrangement of their own. Two cells' levels are lined up by the mean electrostatic potential at their N atoms. There is no vibrational, surface or interface energy.", "known_errors": ["The checks against measurements give mean differences, for r²SCAN+rVV10 unless another method is named. Our marks were set beforehand. A value's is in brackets, and changes between compositions or stresses have to be within 50% of their size, with 80% going the right way.", "The lattice constant a, against AlScN and GaScN films: 0.8% off on 13 values (mark 1%); the changes are 31% off; 9 of 9 go the right way. This met our marks.", "The ratio c/a, against AlScN, AlBN, GaScN and ZnMgO films: 0.9% off on 20 values (mark 1.5%); the changes are 33% off; 12 of 12 go the right way. This met our marks.", "The HSE06 gap, against AlScN, AlBN, AlYN and ZnMgO films: 12% off on 13 values (mark 10%); the changes are 39% off; 7 of 8 go the right way. This missed our marks.", "The dopant's share past which rock salt is lower than wurtzite, against where it first appears in films: 33% off on 4 values (mark 25%). This missed our marks. It's 49% against 35 to 40% in AlScN, 37% against 58% in ZnMgO, and 19% against 30% in AlCrN.", "Other dopants weren't checked, nor the effects of vacancies or strain.", "VASP's r²SCAN+rVV10 differs by 1% on 7 energies (of 339 meV per formula unit on average).", "In undoped crystals, on 33 energies (of 350 meV per formula unit on average), the differences from the RPA are 3% for r²SCAN+rVV10, 5% for r²SCAN, 9% for PBEsol, 6% for LDA and 4% for HSE06.", "A doped cell's stress-free phases are searched twice, the second time harder. So a lower form may remain.", "Another quasi-random arrangement of the dopants changed 36 energies between phases by 5% on average, and 27 meV per formula unit at most."], "energy_over_the_wurtzite_phase_meV_per_formula_unit": {"layered hexagonal (held flat)": {"r²SCAN+rVV10": 268.4, "r²SCAN": 277.7, "PBEsol": 228.9, "LDA": 229.0, "HSE06": 265.6, "methods_agree_on_the_sign": "yes"}, "rock salt": {"r²SCAN+rVV10": 404.2, "r²SCAN": 445.9, "PBEsol": 307.4, "LDA": 299.2, "HSE06": 399.6, "methods_agree_on_the_sign": "yes"}, "zinc blende": {"r²SCAN+rVV10": 62.5, "r²SCAN": 62.6, "PBEsol": 57.7, "LDA": 58.5, "HSE06": 66.4, "methods_agree_on_the_sign": "yes"}}, "lowest_of_these": {"r²SCAN+rVV10": "wurtzite", "r²SCAN": "wurtzite", "PBEsol": "wurtzite", "LDA": "wurtzite", "HSE06": "wurtzite"}, "changes": {"from": "AlN, stress-free", "the layered hexagonal (held flat) phase's energy over the wurtzite phase's, in meV per formula unit": {"r²SCAN+rVV10": 51.0, "r²SCAN": 50.3, "PBEsol": 44.2, "LDA": 47.8, "HSE06": 49.7, "methods_agree_on_the_sign": "yes"}, "the rock salt phase's energy over the wurtzite phase's, in meV per formula unit": {"r²SCAN+rVV10": 103.3, "r²SCAN": 103.7, "PBEsol": 98.7, "LDA": 105.2, "HSE06": 109.2, "methods_agree_on_the_sign": "yes"}, "the zinc blende phase's energy over the wurtzite phase's, in meV per formula unit": {"r²SCAN+rVV10": 14.6, "r²SCAN": 14.3, "PBEsol": 13.2, "LDA": 13.4, "HSE06": 14.1, "methods_agree_on_the_sign": "yes"}, "the wurtzite phase's gap, in eV": {"r²SCAN+rVV10": -1.61, "r²SCAN": -1.61, "PBEsol": -1.43, "LDA": -1.55, "HSE06": -1.5, "methods_agree_on_the_sign": "yes"}, "the wurtzite phase's last filled and first empty levels, in eV": {"HSE06": [0.69, -0.8]}}, "phases": {"wurtzite": {"search": "PET-MAD relaxed 51 starts, of which 51 kept this phase, and r²SCAN+rVV10 refined 2.", "r²SCAN+rVV10": {"a_A": 3.154, "c_A": 5.046, "c_over_a": 1.6, "mean_u": 0.3825, "least_and_most_buckling_of_a_column_A": [0.31, 0.68], "volume_per_cation_site_A3": 21.74, "by_element": {"Al": {"coordination": 4.0, "bond_A": 1.898, "bader_charge_e": 2.5}, "Sr": {"coordination": 4.0, "bond_A": 2.344, "bader_charge_e": 1.4}, "Sn": {"coordination": 4.0, "bond_A": 2.044, "bader_charge_e": 2.05}, "N": {"coordination": 3.8, "bond_A": 1.903, "bader_charge_e": -2.43}}}, "r²SCAN": {"a_A": 3.159, "c_A": 5.053}, "PBEsol": {"a_A": 3.163, "c_A": 5.054}, "LDA": {"a_A": 3.137, "c_A": 5.014}, "gap_eV": {"r²SCAN+rVV10": 3.28, "r²SCAN": 3.29, "PBEsol": 2.68, "LDA": 2.87, "HSE06": 4.13}}, "layered hexagonal (held flat)": {"r²SCAN+rVV10": {"a_A": 3.341, "c_A": 4.253, "c_over_a": 1.273, "mean_u": 0.5, "least_and_most_buckling_of_a_column_A": [0.0, 0.0], "volume_per_cation_site_A3": 20.56, "by_element": {"Al": {"coordination": 4.5, "bond_A": 1.951, "bader_charge_e": 2.52}, "Sr": {"coordination": 5.0, "bond_A": 2.305, "bader_charge_e": 1.36}, "Sn": {"coordination": 4.8, "bond_A": 2.091, "bader_charge_e": 2.15}, "N": {"coordination": 4.3, "bond_A": 1.957, "bader_charge_e": -2.46}}}, "r²SCAN": {"a_A": 3.345, "c_A": 4.262}, "PBEsol": {"a_A": 3.353, "c_A": 4.255}, "LDA": {"a_A": 3.328, "c_A": 4.214}, "gap_eV": {"r²SCAN+rVV10": 2.86, "r²SCAN": 2.86, "PBEsol": 2.31, "LDA": 2.47, "HSE06": 3.64}, "last_filled_and_first_empty_levels'_shifts_from_the_wurtzite_phase_eV": {"HSE06": [0.62, 0.13]}}, "rock salt": {"search": "PET-MAD relaxed 51 starts, of which 51 kept this phase, and r²SCAN+rVV10 refined 2.", "r²SCAN+rVV10": {"a_A": 4.127, "volume_per_cation_site_A3": 17.57, "by_element": {"Al": {"coordination": 5.8, "bond_A": 2.036, "bader_charge_e": 2.53}, "Sn": {"coordination": 6.0, "bond_A": 2.135, "bader_charge_e": 2.26}, "Sr": {"coordination": 6.0, "bond_A": 2.31, "bader_charge_e": 1.35}, "N": {"coordination": 5.7, "bond_A": 2.043, "bader_charge_e": -2.47}}}, "r²SCAN": {"a_A": 4.132}, "PBEsol": {"a_A": 4.136}, "LDA": {"a_A": 4.102}, "gap_eV": {"r²SCAN+rVV10": 3.69, "r²SCAN": 3.67, "PBEsol": 2.97, "LDA": 3.04, "HSE06": 4.46}, "last_filled_and_first_empty_levels'_shifts_from_the_wurtzite_phase_eV": {"HSE06": [0.35, 0.67]}}, "zinc blende": {"search": "PET-MAD relaxed 51 starts, of which 51 kept this phase, and r²SCAN+rVV10 refined 2.", "r²SCAN+rVV10": {"a_A": 4.435, "volume_per_cation_site_A3": 21.81, "by_element": {"Al": {"coordination": 4.0, "bond_A": 1.899, "bader_charge_e": 2.49}, "Sn": {"coordination": 4.0, "bond_A": 2.053, "bader_charge_e": 1.98}, "Sr": {"coordination": 4.0, "bond_A": 2.32, "bader_charge_e": 1.38}, "N": {"coordination": 3.8, "bond_A": 1.904, "bader_charge_e": -2.42}}}, "r²SCAN": {"a_A": 4.441}, "PBEsol": {"a_A": 4.445}, "LDA": {"a_A": 4.41}, "gap_eV": {"r²SCAN+rVV10": 2.21, "r²SCAN": 2.23, "PBEsol": 1.7, "LDA": 1.76, "HSE06": 2.96}, "last_filled_and_first_empty_levels'_shifts_from_the_wurtzite_phase_eV": {"HSE06": [0.67, -0.5]}}}, "r²SCAN+rVV10_structure_of_the_wurtzite_phase": {"cell_A": [[9.463, 0.0, 0.0], [0.0, 10.927, 0.0], [0.0, 0.0, 10.091]], "fractional_positions": {"Al": "0.9974 0.0026 0.0012; 0.1643 0.2518 0.9985; 0.0003 0.1674 0.2488; 0.1599 0.4153 0.2466; 0.9973 0.9983 0.4980; 0.1623 0.2540 0.4980; 0.9992 0.1672 0.7481; 0.1601 0.4177 0.7526; 0.9981 0.5004 0.9989; 0.1635 0.7487 0.0012; 0.0037 0.6660 0.2516; 0.1616 0.9166 0.2451; 0.9918 0.5000 0.5039; 0.1575 0.7529 0.5001; 0.0006 0.6653 0.7495; 0.1593 0.9153 0.7620; 0.3319 0.9995 0.9899; 0.5017 0.2467 0.0111; 0.3294 0.1717 0.2440; 0.5018 0.4121 0.2331; 0.5026 0.2461 0.4897; 0.3316 0.1599 0.7582; 0.3296 0.5025 0.0113; 0.4989 0.7489 0.9944; 0.3275 0.6725 0.2485; 0.5021 0.9205 0.2436; 0.5064 0.7529 0.5051; 0.3263 0.6737 0.7513; 0.5025 0.9147 0.7612; 0.6695 0.0007 0.9995; 0.8324 0.2490 0.9971; 0.6707 0.1634 0.2498; 0.8391 0.4117 0.2512; 0.6726 0.9951 0.4977; 0.8332 0.2467 0.4995; 0.6646 0.1561 0.7436; 0.8374 0.4168 0.7496; 0.6713 0.4998 0.0055; 0.8370 0.7530 0.9941; 0.8374 0.9225 0.2515; 0.6794 0.4986 0.5029; 0.8385 0.7534 0.5057; 0.6737 0.6693 0.7496; 0.8368 0.9179 0.7498", "Sr": "0.3369 0.0064 0.5064; 0.5012 0.4062 0.7577", "Sn": "0.3311 0.5002 0.4910; 0.6679 0.6722 0.2523", "N": "0.9982 0.0046 0.1880; 0.1613 0.2526 0.1848; 0.9999 0.1656 0.4401; 0.1471 0.4167 0.4344; 0.0011 0.0021 0.6900; 0.1678 0.2504 0.6910; 0.9994 0.1676 0.9376; 0.1666 0.4189 0.9427; 0.9976 0.5016 0.1882; 0.1641 0.7485 0.1880; 0.9960 0.6623 0.4416; 0.1377 0.9038 0.4266; 0.9995 0.4988 0.6920; 0.1615 0.7550 0.6908; 0.9995 0.6654 0.9390; 0.1585 0.9139 0.9507; 0.3314 0.0015 0.1911; 0.5048 0.2428 0.1954; 0.3282 0.2056 0.4218; 0.5178 0.4163 0.4369; 0.3293 0.9918 0.7420; 0.4946 0.2082 0.6697; 0.3340 0.1729 0.9471; 0.4992 0.4181 0.9921; 0.3280 0.5032 0.2038; 0.4890 0.7532 0.1818; 0.3342 0.6826 0.4369; 0.5322 0.9003 0.4239; 0.3038 0.5161 0.6892; 0.5001 0.7493 0.6948; 0.3311 0.6665 0.9414; 0.5059 0.9146 0.9487; 0.6715 0.0000 0.1866; 0.8340 0.2490 0.1878; 0.6712 0.1618 0.4372; 0.8360 0.4115 0.4387; 0.6689 0.9908 0.6896; 0.8301 0.2489 0.6898; 0.6646 0.1672 0.9365; 0.8326 0.4155 0.9400; 0.6756 0.4942 0.1936; 0.8463 0.7578 0.1854; 0.6719 0.6651 0.4540; 0.8355 0.9154 0.4401; 0.6960 0.5141 0.6831; 0.8387 0.7540 0.6937; 0.6688 0.6660 0.9435; 0.8344 0.9185 0.9387"}}, "run_times": ["one phase's search with PET-MAD, and its r²SCAN+rVV10 relaxations in our DFT code, 6 runs (96 atoms): 159 to 324 s each on 8 vCPUs (AMD EPYC, Intel Xeon).", "one route's r²SCAN+rVV10 relaxations and elastic bands in our DFT code, with starts and steps from PET-MAD (96 atoms): 2,135 s on 8 vCPUs (Intel Xeon).", "r²SCAN+rVV10 single points in our DFT code, with a search for lower electronic states and Bader charges (96 atoms): 478 s on 8 vCPUs (AMD EPYC).", "the phases, bands and saddle relaxed again in r²SCAN, in our DFT code, with steps from PET-MAD (96 atoms): 751 s on 8 vCPUs (Intel Xeon).", "r²SCAN single points in our DFT code, with a search for lower electronic states (96 atoms): 84 s on 8 vCPUs (AMD EPYC).", "the phases, bands and saddle relaxed again in PBEsol, in our DFT code, with steps from PET-MAD (96 atoms): 787 s on 8 vCPUs (Intel Xeon).", "PBEsol single points in our DFT code, with a search for lower electronic states (96 atoms): 62 s on 8 vCPUs (AMD EPYC 9755).", "the phases, bands and saddle relaxed again in LDA, in our DFT code, with steps from PET-MAD (96 atoms): 449 s on 8 vCPUs (AMD EPYC).", "LDA single points in our DFT code, with a search for lower electronic states (96 atoms): 103 s on 8 vCPUs (AMD EPYC).", "HSE06 single points in our DFT code, with a search for lower electronic states (96 atoms): 31 s on one H100."]}